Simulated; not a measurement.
{"formula": "LaIrF7", "space_group": "P2_1/c", "property": "band gap and magnetic moments under pressure", "method": {"name": "r²SCAN, from cells of slightly less and more volume with the shape and atoms relaxed, at 0 K", "program": "The DFT code (and the DFT code for the ground state's spin–orbit coupling)", "known_error": "In our tests of r²SCAN on nine mostly stiff crystals without moments, the gap's dE/d ln V was on average 1.0 eV from the measured one and its dE/dP 7 meV per GPa, though a soft crystal's error per GPa can be many times that, and those tests say nothing of a magnet's slopes."}, "notes": ["The slopes leave out spin–orbit coupling, which can change them.", "The remaining notes are on the crystal's structure and ground state.", "The magnetic orders were compared without spin–orbit coupling, which is strong on Ir, and can change which is lowest.", "r²SCAN can choose the wrong magnetic order, or give one to a crystal that really has none."], "caution": "Some of these results are doubtful; see the notes after them.", "values": {"gap_slope_with_pressure_meV_per_GPa": -12.9, "gap_slope_with_log_volume_eV": 0.44, "least_direct_gap_slope_with_log_volume_eV": 0.54, "log_moment_slope_with_log_volume": 0.03, "hydrostatic_bulk_modulus_GPa": 34.3}, "structure": {"cell": {"a": 9.299, "b": 5.6, "c": 12.555, "beta": 118.55}, "sites": [["La", "4e", 0.1906, 0.2463, 0.2663], ["Ir", "4e", 0.2725, 0.7454, 0.0429], ["F", "4e", 0.0379, 0.7424, 0.9513], ["F", "4e", 0.0395, 0.6046, 0.7323], ["F", "4e", 0.2575, 0.5566, 0.1699], ["F", "4e", 0.2683, 0.0301, 0.1267], ["F", "4e", 0.2901, 0.5617, 0.4178], ["F", "4e", 0.2814, 0.0433, 0.4625], ["F", "4e", 0.4927, 0.2342, 0.3639]], "relaxed_in": "r²SCAN", "starting_structure": "a guess, made by putting other elements into another crystal's structure, and relaxing or resizing it with learned potentials"}, "ground_state": {"method": "r²SCAN", "program": "The DFT code, and the DFT code for spin–orbit coupling, in r²SCAN's locally collinear form", "energy_above_hull_meV_per_atom": 0, "band_gap_eV": 0.62, "band_gap_with_spin_orbit_eV": 0.75, "magnetic_order": "antiferromagnetic", "kind_of_order_is_decided_in_this_method": false}, "notes_on_the_results": {"notes": ["With 2% less and more volume (steps of 0.02 in ln V), and the shape and atoms relaxed, in the same magnetic order, the pressure changes by +0.68 and −0.69 GPa, which is a bulk modulus of 34.3 GPa. Each 1% of volume changes a by 0.10%, b by 0.87% and c by −0.08%, and the angles too.", "The r²SCAN gap changes by −8 meV when squeezed and by +10 meV when stretched, so dE/d ln V is 0.44 eV and dE/dP is −12.9 meV per GPa.", "The least direct gap changes by −10 meV when squeezed and by +11 meV when stretched, so its dE/d ln V is 0.54 eV and its dE/dP is −15.8 meV per GPa.", "The integral of the spin density's size, which is 0.12 μB per atom, changes by −0.04% when squeezed and by +0.06% when stretched, so d ln m/d ln V is 0.03.", "A slope of under 1 eV in the volume is within the method's error, so even its sign is unsure.", "The remaining notes are on the crystal's structure and ground state.", "The magnetic order is undecided, since the lowest states are too close to rank with confidence.", "The gap depends on the order: in r²SCAN and on the same k-points, another state, with a net moment of 0.5 μB per formula unit, has a gap that is 0.11 eV narrower.", "Without a U, the gap in r²SCAN of a compound with moments on an open d shell can be several times too narrow.", "Spin–orbit coupling takes the ground state's largest spin moment from 0.51 to 0.05 μB.", "The two runs' gaps are 0.78 eV with the coupling and 0.65 eV without it, and the gap that is given adds that change to the ground state's own. With the coupling, single spins ended up to 28° from their starting order and axis, so its changes include that.", "With spin–orbit coupling, Ir's spin density can point many ways within each atom, and r²SCAN has no unique form for that. The run with it takes the locally collinear form, which follows the spin's direction at each point. The gap and Ir's spin can depend strongly on that choice, and on the code. The projected form, which is the DFT code's default and takes only the spin along one axis, tends to give narrower gaps, and the multicollinear form wider ones. None is known to be the most accurate."]}, "run_times": {"this_property": ["r²SCAN relaxation in a fixed cell, 9 runs (36 atoms, 72 k-points, spin-polarised): from 2.4 min (4 steps) to 5.0 min (7 steps) on 16 vCPUs, summing to 36 min.", "r²SCAN single point with band energies, 3 runs (36 atoms, 72 k-points, bands at 33 k-points, spin-polarised): 70 to 74 s each on 16 vCPUs (AMD EPYC), summing to 3.6 min.", "Together these used 10 vCPU-hours."]}}